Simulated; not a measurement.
{"formula": "MnCl4", "space_group": "P2/c", "property": "Bader charges", "method": {"name": "r²SCAN+U+rVV10 (U = 1.7 eV on Mn), with Bader's analysis of the density", "program": "our DFT code", "known_error": "In our tests on over 100 crystals, our DFT code's and VASP's mean charges of an element differed by 0.01 e in the median, and by about 0.3 e at most, in perchlorates, where our DFT code's match a calculation with all the electrons."}, "notes": ["A Bader charge is not an oxidation state: in a salt it's usually smaller, and in an alloy it also counts how the atoms share the space.", "Our own script averages the atoms' charges, and gives any maximum of the density on a bond between two like atoms of a non-metal or metalloid to those atoms.", "The remaining notes are on the crystal's structure and ground state.", "In our tests on five chlorides and bromides, the gap in r²SCAN with a U was up to 1.5 eV too narrow.", "r²SCAN+U+rVV10 can choose the wrong magnetic order, or give one to a crystal that really has none."], "values": {"mean_charges_e": {"Mn": 1.63, "Cl": -0.41}, "mean_basin_volumes_Å3": {"Mn": 8.4, "Cl": 26.5}}, "structure": {"cell": {"a": 5.944, "b": 6.913, "c": 5.868, "beta": 108.48}, "sites": [["Mn", "2e", 0, 0.1388, 0.25], ["Cl", "4g", 0.226, 0.115, 0.9975], ["Cl", "4g", 0.244, 0.354, 0.4665]], "relaxed_in": "r²SCAN+U+rVV10 (U = 1.7 eV on Mn)", "starting_structure": "a calculated one, made by putting other elements into a structure from the Materials Project or the Crystallography Open Database and relaxing it with the learned potential PET-OMat"}, "ground_state": {"method": "r²SCAN+U+rVV10", "program": "our DFT code", "energy_above_hull_meV_per_atom": 67, "magnetic_order": "ferromagnetic"}, "run_times": {"this_property": ["Our DFT code, r²SCAN+U+rVV10 single point with Bader charges (10 atoms, 224 k-points, spin-polarised): 36 s on 16 vCPUs (Intel Xeon)."]}}